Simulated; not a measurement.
{"formula": "LaCeCu2O2Se2", "space_group": "P4mm", "property": "orbital make-up of the electronic states", "method": {"name": "r²SCAN, with Löwdin's projections of the states", "program": "our DFT code", "known_error": "In our tests on 61 crystals, our DFT code and VASP agreed within 0.05 eV on a centre and 1 point on a share nine times in ten, but another choice of orbitals often changes a share by 10 to 60% of itself, and typically moves a centre by 0.1 eV, or by 0.3 for an early metal's d and 0.7 for a metal's p."}, "notes": ["Our DFT code projects the states on free atoms' orbitals, made orthogonal by Löwdin's method, and our own script averages over energy, so counts and shares are approximate.", "A shell's centre is the mean energy of the middle 80% of its filled states, over all its element's atoms, and its marks are the means around their 10% and 90% points. Its count includes its share of the bonds, so a formally empty shell has one too.", "What a shell has below the lowest energy that is counted, as in the 2s bands of N, O and F, is left out, so its count can be short.", "Energies are from the valence-band top, and states are counted down to −12 eV. A shell may have gaps between its marks, so its centre is a mean and needn't be a level. Weight in a distant band can pull a mark far out, and the centre too.", "The shares of the highest filled and the lowest empty state are means over any states that are degenerate with them. Those within 0.3 eV can differ, since a flatter band nearby can outweigh that state.", "The rest of the states lies in shells that aren't named, such as most elements' outer s, or in no orbital, as between the atoms. Most metals' empty p shells aren't projected on, so their neighbours' counts and shares take in part of that weight.", "The d shells of La and Ce are wide enough to take in part of the neighbours' states, so their weight in the filled states can be too high.", "The f shell of La is empty in the free atom, so its count is mixed in from other states, and its weight in the filled states depends much on the projection.", "These states are calculated without spin–orbit coupling, which would split Ce 4f and Se 4p.", "The remaining notes are on the crystal's structure and ground state.", "r²SCAN leaves the 4f electron of trivalent Ce at the Fermi level, which can make an insulator a metal. A partly filled 4f shell has several states in r²SCAN, and a calculation can end in one that is up to 0.1 eV per atom above the lowest. r²SCAN binds monovalent Cu in oxides too weakly against divalent Cu and the metal, by about 0.1 eV for each Cu atom in our test against measurement. So it makes Cu₂O unstable against CuO and Cu, though the real one is stable.", "Beside the open 4f shell of trivalent Ce, Eu or Yb, the gap in r²SCAN usually opens at the 4f levels, and was 4 to 8 times too narrow in our tests on five oxides.", "r²SCAN can choose the wrong magnetic order, or give one to a crystal that really has none."], "caution": "The crystal's structure or ground state is in some doubt; see the notes after the results.", "structure": {"cell": {"a": 4.037, "c": 8.797}, "sites": [["La", "1a", 0, 0, 0], ["Ce", "1b", 0.5, 0.5, 0.2796], ["Cu", "2c", 0.5, 0, 0.6383], ["O", "2c", 0.5, 0, 0.1425], ["Se", "1a", 0, 0, 0.471], ["Se", "1b", 0.5, 0.5, 0.808]], "relaxed_in": "r²SCAN", "starting_structure": "a calculated one from the Open Quantum Materials Database"}, "values": {"filled_shells": {"La 5d": {"electrons_per_atom": 1.3, "centre_eV": -5.05, "lower_mark_eV": -6.2, "upper_mark_eV": -2.8}, "La 4f": {"electrons_per_atom": 0.2, "centre_eV": -4.05, "lower_mark_eV": -5.4, "upper_mark_eV": -1.8}, "Ce 5d": {"electrons_per_atom": 1.3, "centre_eV": -5.05, "lower_mark_eV": -6.1, "upper_mark_eV": -2.8}, "Ce 4f": {"electrons_per_atom": 1.2, "centre_eV": -0.53, "lower_mark_eV": -4.3, "upper_mark_eV": 0.0}, "Cu 3d": {"electrons_per_atom": 9.8, "centre_eV": -3.07, "lower_mark_eV": -4.7, "upper_mark_eV": -1.9}, "O 2p": {"electrons_per_atom": 4.7, "centre_eV": -4.71, "lower_mark_eV": -5.6, "upper_mark_eV": -3.8}, "Se 4p": {"electrons_per_atom": 4.8, "centre_eV": -4.59, "lower_mark_eV": -6.5, "upper_mark_eV": -1.7}}, "shares_within_0.3_eV_of_the_valence_band_top_percent": {"Ce 4f": 95, "Ce 5d": 1, "Se 4p": 1, "O 2p": 1, "Cu 3d": 1, "the rest": 1}, "shares_within_0.3_eV_of_the_conduction_band_bottom_percent": {"Ce 4f": 77, "Ce 5d": 12, "Se 4p": 2, "La 5d": 2, "Cu 3d": 1, "La 4f": 1, "the rest": 6}, "shares_of_the_highest_filled_state_percent": {"Ce 4f": 93, "O 2p": 2, "Ce 5d": 2, "Se 4p": 1, "Cu 3d": 1, "the rest": 1}, "shares_of_the_lowest_empty_state_percent": {"Ce 4f": 69, "Ce 5d": 17, "La 5d": 4, "La 4f": 1, "Cu 3d": 1, "the rest": 8}, "other_spins_edge_below_the_valence_band_top_eV": 0.96, "other_spins_edge_above_the_conduction_band_bottom_eV": 0.39, "top_and_bottom_have_opposite_spins": false}, "ground_state": {"method": "r²SCAN", "program": "our DFT code", "energy_above_hull_meV_per_atom": 23, "magnetic_order": "ferromagnetic", "kind_of_order_is_decided_in_this_method": false}, "notes_on_the_results": {"notes": ["The remaining notes are on the crystal's structure and ground state.", "The magnetic order is undecided, since the lowest states are too close to rank with confidence.", "The gap depends on the order: in r²SCAN and on the same k-points, another state, with opposed spins and no net moment, has a gap that is 0.11 eV wider.", "A distortion to a lower symmetry shifts atoms by up to 0.01 Å, which is averaged out in the structure that is given."]}, "run_times": {"this_property": ["Our DFT code, r²SCAN single point with density of states (32 atoms, 63 k-points, 336-point k-mesh for the density of states, spin-polarised): 18 min on 32 vCPUs (Intel Xeon)."]}}